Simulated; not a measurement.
{"formula": "CdZn4Se5", "space_group": "I-4m2", "property": "point defect", "of": {"defect": "Cd vacancy"}, "method": {"name": "r²SCAN supercell at one k-point, searched from several starting structures in PBEsol, corrected for its size, and set against HSE06's band edges", "program": "VASP 6.6.1, with our DFT code for the band edges and the permittivity, and pydefect 0.10.1 for the correction", "known_error": "This sort of defect wasn't checked systematically, but donors' levels deeper than 0.1 eV were 0.4 eV from measured ones on average, and anion vacancies' 0.6 eV, and localised holes were up to 0.8 eV too deep; formation energies were 0.5 eV off for Schottky and Frenkel pairs, nearly all in halides, and a like calculation of neutral oxygen vacancies was 0.8 eV off."}, "notes": ["Charges from +2 to −2 were calculated, in a supercell of 90 atoms whose images lie 12.2 Å apart. There, at one mean-value k-point, away from Γ, VASP relaxed 25 defect structures with PBEsol, and then, with r²SCAN, the best at each charge that the defect held. A relaxation stops, often at its first step in the second functional, once it is predicted to gain under 4 meV more in the first or 8 meV in the second, and that gain is counted. One that runs out of steps may have up to 50 meV left. The size correction (after Kumagai and Oba) uses a static permittivity of 9.6 to 9.8 by axis.", "At a charge of 0 or above, the vacancy's holes can bond the anions around it in many ways. So further starting structures brought those anions together, or moved one towards the empty site. The most promising new structures, if any, were also relaxed in r²SCAN, and count where it finds them clearly lower. A still lower one isn't ruled out.", "The remaining notes are on the crystal's structure and ground state.", "The gap in r²SCAN is typically 20 to 30% too narrow, by our tests."], "caution": "Some of these results are doubtful; see the notes after them.", "structure": {"cell": {"a": 4.057, "c": 28.986}, "sites": [["Cd", "2a", 0, 0, 0], ["Zn", "4e", 0, 0, 0.2019], ["Zn", "4e", 0, 0, 0.3944], ["Se", "2c", 0, 0.5, 0.25], ["Se", "4f", 0, 0.5, 0.0578], ["Se", "4f", 0, 0.5, 0.6537]], "relaxed_in": "r²SCAN", "starting_structure": "a calculated one from the Materials Project"}, "values": {"host_band_gap_eV": 2.11, "stable_charges": [2, -1, -2], "transition_levels": [{"charges": "+2/-1", "above_valence_band_eV": null, "below_conduction_band_eV": null}, {"charges": "-1/-2", "above_valence_band_eV": 0.94, "below_conduction_band_eV": 1.17, "kind": "hole localised at the defect"}], "formation_energy_with_fermi_level_at_valence_band_top_eV": {"+2": 1.39, "+1": 2.1, "0": 2.17, "-1": 2.22, "-2": 3.16}, "formation_energy_with_fermi_level_in_mid_gap_eV": 1.05, "growth_for_these_energies": {"favours_the_defect": "most", "chemical_potentials_from_elements_at_0_K_eV": {"Cd": -1.53}, "in_equilibrium_with": ["the phases into which the crystal would decompose, in its place", "elemental Se", "solid CdSe from the Materials Project"]}, "opposite_growth": {"chemical_potentials_from_elements_at_0_K_eV": {"Cd": 0.0}, "in_equilibrium_with": ["the phases into which the crystal would decompose, in its place", "elemental Cd"], "adds_to_formation_energy_eV": 1.53}, "unpaired_electrons": {"+2": 0, "-1": 1, "-2": 0}, "capture_of_a_carrier": {"charge_before": -1, "captures": "electron", "zero_phonon_line_eV": 1.17, "relaxation_energy_eV": 0.37, "mean_phonon_energy_meV": 18, "huang_rhys_factor": 20.3, "classical_barrier_to_nonradiative_capture_eV": 0.44, "emission_peak_if_radiative_eV": 0.8, "emission_width_at_300_K_eV": 0.33}}, "ground_state": {"method": "r²SCAN", "program": "our DFT code", "energy_above_hull_meV_per_atom": 9, "magnetic_order": "none"}, "notes_on_the_results": {"notes": ["Aligned by the mean electrostatic potential, HSE06's valence-band top lies 0.32 eV below r²SCAN's, and its conduction-band bottom 0.21 eV above r²SCAN's, whose gap is 1.59 eV with the supercell's settings. Unless it is said below, a deep level stays put while those edges move, so its depth changes by that edge's shift.", "The level (+2/−1) isn't settled, since if the localised hole comes out too deep, it comes out too near the valence band. The crossing (+2/−2) doesn't depend on that, and lies 0.44 eV above the valence-band top. At the level (−1/−2) the hole is localised on a single Se (one with 1 Cd and 2 Zn neighbours). Its energy is taken from the orbital that it empties, in the distorted cell with that orbital filled, since r²SCAN would spread it out, and moves with the valence-band top from r²SCAN to HSE06.", "At a charge of −2, its 4 nearest Se (at first 2.63 Å away) move about 0.25 Å inwards. At a charge of +2, one Se atom nearby moves 3.2 Å, into the empty site, and then has 3 Se at 2.47 to 2.80 Å. At a charge of −1 the defect has the localised hole. 55% of its orbital is on one Se, with 19% in all on two more Se nearby. The first Se's 2 bonds to Zn, of 2.40 Å, lengthen by 0.07 Å, and its bond to Cd, of 2.58 Å, lengthens by 0.11 Å. The Se moves 0.27 Å relative to those neighbours.", "At a charge of 0 it or the atoms near it can rearrange, but the best such structure that was found misses being stable by 0.23 eV where it comes nearest: its 4 nearest Se (at first 2.63 Å away) move by 0.3 to 0.6 Å inwards, and two Se have formed a bond of 2.45 Å.", "These energies put the crystal 9 meV per atom above its competing phases of other formulas, which is within the functional's error, so it is taken as level with them, which narrows the chemical potentials' range or fixes them.", "At a charge of −1 the defect can capture an electron from the conduction-band bottom, which frees 1.17 eV. The atoms then move, by 4.3 amu^½ Å in mass-weighted distance, and give 0.37 eV to phonons, so the emission peaks at 0.80 eV. Of that relaxation, 0.09 eV is the correction for the cell's size, mostly for the ions' polarisation beyond it. The motion and its forces are only those within the cell. By the forces that set off that motion, the phonons' mean energy is 18 meV, and so the Huang–Rhys factor is 20. That makes the band 0.19 eV wide at half its height in the cold, and 0.33 eV at 300 K. The two states' parabolas cross 0.44 eV up, which is the classical barrier to capture without light. Any error in HSE06's gap passes into these energies. Stiff modes rule the phonons' mean energy, so the Huang–Rhys factor is a lower bound. In our tests in GaN, this method's emission peaks were 0.15 to 0.9 eV too low.", "These numbers aren't settled, and are only for information. Counted from the valence-band top, the runs put the level (+2/−1) at 0.28 eV.", "With the Fermi level less than 0.53 eV below the conduction-band bottom its energy is below zero, so it would form until it had pushed the Fermi level back.", "At a charge of +2 it has in effect become Se on Cd's site beside a vacancy of Se. No barrier to that change was calculated, so a plain vacancy may persist, with other levels. Only the nearest neighbours are listed, so longer bonds may be left out.", "The remaining notes are on the crystal's structure and ground state.", "Learned potentials relaxed some other structures of this formula and put them higher, and DFT didn't calculate them, so one may still be lower."]}, "run_times": {"this_property": ["Our DFT code, r²SCAN single point (10 atoms, 49 k-points): 10 s on 4 vCPUs (AMD EPYC).", "Our DFT code, HSE06 single point with band energies (10 atoms, 49 k-points, bands at 1 k-point): 58 s on 16 vCPUs (AMD EPYC).", "Our DFT code, r²SCAN single point with band energies (10 atoms, 81 k-points, bands at 4 k-points): 14 s on 4 vCPUs (AMD EPYC).", "Our DFT code, r²SCAN DFPT Γ-point phonons, permittivity and Born charges with their ground state (10 atoms, 81 k-points, 200-point k-mesh for the density and further k-points of its own for the field's response): 99 s on 16 vCPUs (AMD EPYC).", "pydefect, finite-size charge corrections, 31 runs: 2 to 6 s each on 4 vCPUs, summing to 93 s.", "Its runs, timed or not, include those on the perfect crystal, and any on an element, but not those behind its hull of competing phases."]}}